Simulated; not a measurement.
{"formula": "C8H18N3S3V", "space_group": "P2_1", "property": "band gap under pressure", "method": {"name": "r²SCAN+rVV10, from cells of slightly less and more volume with the shape and atoms relaxed, at 0 K", "program": "dft", "known_error": "In our tests of r²SCAN on nine mostly stiff crystals without moments, the gap's dE/d ln V was on average 1.0 eV from the measured one and its dE/dP 7 meV per GPa, though a soft crystal's error per GPa can be many times that."}, "notes": ["Its molecules, chains or layers are only weakly bound to one another, so the modulus, and any slope per GPa, is rough.", "The remaining notes are on the crystal's structure and ground state.", "In a crystal of molecules, the gap in r²SCAN+rVV10 was typically 35 to 45% narrower than by G₀W₀ in our tests."], "caution": "Some of these results are doubtful; see the notes after them.", "values": {"gap_slope_with_pressure_meV_per_GPa": -72.6, "gap_slope_with_log_volume_eV": 0.92, "least_direct_gap_slope_with_log_volume_eV": 0.9, "hydrostatic_bulk_modulus_GPa": 12.6}, "structure": {"cell": {"a": 7.282, "b": 11.413, "c": 7.49, "beta": 90.72}, "sites": [["N", "2a", 0.0656, 0, 0.2085], ["N", "2a", 0.277, 0.4874, 0.1967], ["N", "2a", 0.3617, 0.4842, 0.3514], ["H", "2a", -0.0233, 0.7475, 0.7572], ["H", "2a", 0.0974, 0.086, 0.4571], ["H", "2a", 0.0426, 0.2187, 0.6835], ["H", "2a", 0.1198, 0.5225, 0.5832], ["H", "2a", 0.1873, 0.8824, 0.3928], ["H", "2a", 0.1763, 0.8336, 0.1666], ["H", "2a", 0.1386, 0.3398, 0.57], ["H", "2a", 0.159, 0.7318, 0.6088], ["H", "2a", 0.216, 0.1458, 0.1243], ["H", "2a", 0.3454, 0.0429, 0.2522], ["H", "2a", 0.3633, 0.9118, -0.0072], ["H", "2a", 0.4109, 0.0554, 0.9207], ["H", "2a", 0.3777, 0.3022, 0.3476], ["H", "2a", 0.3638, 0.666, 0.359], ["H", "2a", 0.4139, 0.1021, 0.6215], ["H", "2a", 0.4048, 0.8734, 0.6556], ["H", "2a", 0.4649, 0.3703, 0.5458], ["H", "2a", 0.432, 0.5963, 0.5626], ["V", "2a", 0.1394, 0.4931, 0.0167], ["C", "2a", 0.0097, 0.5721, 0.6454], ["C", "2a", 0.101, 0.8789, 0.2712], ["C", "2a", 0.074, 0.3121, 0.6939], ["C", "2a", 0.0839, 0.6873, 0.7142], ["C", "2a", 0.2399, 0.0526, 0.1472], ["C", "2a", 0.3044, 0.9991, 0.9751], ["C", "2a", 0.4566, 0.376, 0.4001], ["C", "2a", 0.4417, 0.5936, 0.417], ["S", "2a", 0.1143, -0.0093, 0.8145], ["S", "2a", 0.2377, 0.3279, 0.8791], ["S", "2a", 0.2419, 0.6648, 0.9027]], "relaxed_in": "r²SCAN+rVV10", "starting_structure": "a measured one from the Crystallography Open Database"}, "ground_state": {"method": "r²SCAN+rVV10", "program": "dft", "energy_above_hull_meV_per_atom": 168, "band_gap_eV": 2.07, "magnetic_order": "none"}, "notes_on_the_results": {"notes": ["With 2% less and more volume (steps of 0.02 in ln V), and the shape and atoms relaxed, the pressure changes by +0.28 and −0.23 GPa, which is a bulk modulus of 12.6 GPa. Each 1% of volume changes a by 0.41%, b by 0.43% and c by 0.17%, and the angles too.", "The r²SCAN+rVV10 gap changes by −18 meV when squeezed and by +19 meV when stretched, so dE/d ln V is 0.92 eV and dE/dP is −72.6 meV per GPa.", "The least direct gap changes by −17 meV when squeezed and by +19 meV when stretched, so its dE/d ln V is 0.90 eV and its dE/dP is −71.2 meV per GPa.", "A slope of under 1 eV in the volume is within the method's error, so even its sign is unsure.", "The remaining notes are on the crystal's structure and ground state.", "Its volume ends 6% smaller than in the measured structure from which it began. The calculation leaves out thermal and zero-point expansion."]}, "run_times": {"this_property": ["r²SCAN+rVV10 relaxation in a fixed cell, 7 runs (66 atoms, 72 k-points): from 49 s (1 step) to 3.9 min (9 steps) on 16 vCPUs (Intel Xeon), summing to 16 min.", "r²SCAN+rVV10 single point with band energies, 3 runs (66 atoms, 18 k-points, bands at 40 k-points): 17 to 37 s each on 16 vCPUs, summing to 81 s.", "Together these used 4.6 vCPU-hours."]}}